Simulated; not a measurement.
{"material": "AlN with Sc on 33.3% of the cation sites, as a (0001) film at +2% biaxial strain", "series": ["AlN with n Sc on cation sites, in a cell of 48 formula units, as a film at +2% strain: the number n changes", "AlN with 16 Sc on cation sites, in a cell of 48 formula units, as a film: the strain changes", "AlN with 16 X on cation sites, in a cell of 48 formula units, as a film at +2% strain: the element X changes"], "method": "Plane-wave PAW DFT in our DFT code, with static nuclei, in a neutral periodic cell of 48 formula units, Al32Sc16N48. Structures were searched with the learned potential PET-MAD, which also proposed the steps, and relaxed on r²SCAN+rVV10's forces at the k-point (¼, ¼, ¼). Values in r²SCAN, PBEsol and LDA are each relaxed again in that functional, on its own lattice, and HSE06's are single points on the r²SCAN+rVV10 structures. Energies, gaps and charges are taken on four k-points that include Γ, after a search for lower electronic states, which also tries spin in the main method, and in the others if the gap is narrow. A gap is between the last filled and the first empty level there, a defect's included. The smooth cutoff is centred at 570 eV, or 510 eV in HSE06. The film is a bulk cell with no surfaces, whose plane is held at this strain from the same composition's stress-free wurtzite phase (positive is tensile). Its height is free. The cations are in one fixed quasi-random arrangement. Coordinations are Hoppe's effective ones, with their weighted bond lengths. The layered structure is the wurtzite's own cell, relaxed with each column's mean buckling held at zero, so it needn't be a minimum. Two cells' levels are lined up by the mean electrostatic potential at their N atoms. There is no vibrational, surface or interface energy.", "known_errors": ["The checks against measurements give mean differences, for r²SCAN+rVV10 unless another method is named. Our marks were set beforehand. A value's is in brackets, and changes between compositions or stresses have to be within 50% of their size, with 80% going the right way.", "The lattice constant a, against AlScN and GaScN films: 0.8% off on 13 values (mark 1%); the changes are 31% off; 9 of 9 go the right way. This met our marks.", "The ratio c/a, against AlScN, AlBN, GaScN and ZnMgO films: 0.9% off on 20 values (mark 1.5%); the changes are 33% off; 12 of 12 go the right way. This met our marks.", "The HSE06 gap, against AlScN, AlBN, AlYN and ZnMgO films: 12% off on 13 values (mark 10%); the changes are 39% off; 7 of 8 go the right way. This missed our marks.", "The dopant's share past which rock salt is lower than wurtzite, against where it first appears in films: 33% off on 4 values (mark 25%). This missed our marks. It's 49% against 35 to 40% in AlScN, 37% against 58% in ZnMgO, and 19% against 30% in AlCrN.", "Other dopants weren't checked, nor the effects of vacancies or strain.", "VASP's r²SCAN+rVV10 differs by 1% on 7 energies (of 339 meV per formula unit on average).", "In undoped crystals, on 33 energies (of 350 meV per formula unit on average), the differences from the RPA are 3% for r²SCAN+rVV10, 5% for r²SCAN, 9% for PBEsol, 6% for LDA and 4% for HSE06.", "A doped cell's stress-free phases are searched twice, the second time harder. So a lower form may remain.", "Another quasi-random arrangement of the dopants changed 36 energies between phases by 5% on average, and 27 meV per formula unit at most."], "energy_over_the_wurtzite_phase_meV_per_formula_unit": {"layered hexagonal (held flat)": {"r²SCAN+rVV10": 112.4, "r²SCAN": 124.2, "PBEsol": 76.2, "LDA": 66.3, "HSE06": 112.2, "methods_agree_on_the_sign": "yes"}}, "lowest_of_these": {"r²SCAN+rVV10": "wurtzite", "r²SCAN": "wurtzite", "PBEsol": "wurtzite", "LDA": "wurtzite", "HSE06": "wurtzite"}, "changes": {"from": "AlN with Sc on 33.3% of the cation sites, as a (0001) film at 0% biaxial strain", "the layered hexagonal (held flat) phase's energy over the wurtzite phase's, in meV per formula unit": {"r²SCAN+rVV10": -116.4, "r²SCAN": -116.7, "PBEsol": -109.2, "LDA": -110.4, "HSE06": -115.2, "methods_agree_on_the_sign": "yes"}, "the wurtzite phase's gap, in eV": {"r²SCAN+rVV10": -0.53, "r²SCAN": -0.51, "PBEsol": -0.56, "LDA": -0.62, "HSE06": -0.55, "methods_agree_on_the_sign": "yes"}, "the wurtzite phase's last filled and first empty levels, in eV": {"HSE06": [0.37, -0.17]}}, "phases": {"wurtzite": {"search": "PET-MAD relaxed 17 starts, of which 17 kept this phase, and r²SCAN+rVV10 refined 1.", "r²SCAN+rVV10": {"a_A": 3.327, "c_A": 4.855, "c_over_a": 1.46, "mean_u": 0.4083, "least_and_most_buckling_of_a_column_A": [0.24, 0.54], "volume_per_cation_site_A3": 23.27, "by_element": {"Al": {"coordination": 4.0, "bond_A": 1.92, "bader_charge_e": 2.49}, "Sc": {"coordination": 4.1, "bond_A": 2.096, "bader_charge_e": 1.89}, "N": {"coordination": 3.8, "bond_A": 1.96, "bader_charge_e": -2.29}}, "mean_stress_in_the_plane_GPa": 5.2}, "r²SCAN": {"a_A": 3.329, "c_A": 4.88}, "PBEsol": {"a_A": 3.334, "c_A": 4.815}, "LDA": {"a_A": 3.31, "c_A": 4.75}, "gap_eV": {"r²SCAN+rVV10": 3.17, "r²SCAN": 3.24, "PBEsol": 2.63, "LDA": 2.52, "HSE06": 4.03}}, "layered hexagonal (held flat)": {"r²SCAN+rVV10": {"a_A": 3.327, "c_A": 4.396, "c_over_a": 1.321, "mean_u": 0.5, "least_and_most_buckling_of_a_column_A": [0.0, 0.0], "volume_per_cation_site_A3": 21.07, "by_element": {"Al": {"coordination": 4.0, "bond_A": 1.914, "bader_charge_e": 2.52}, "Sc": {"coordination": 4.6, "bond_A": 2.073, "bader_charge_e": 1.86}, "N": {"coordination": 4.1, "bond_A": 1.959, "bader_charge_e": -2.3}}, "mean_stress_in_the_plane_GPa": -13.9}, "r²SCAN": {"a_A": 3.329, "c_A": 4.41}, "PBEsol": {"a_A": 3.334, "c_A": 4.377}, "LDA": {"a_A": 3.31, "c_A": 4.329}, "gap_eV": {"r²SCAN+rVV10": 1.74, "r²SCAN": 1.76, "PBEsol": 1.34, "LDA": 1.28, "HSE06": 2.54}, "last_filled_and_first_empty_levels'_shifts_from_the_wurtzite_phase_eV": {"HSE06": [1.07, -0.43]}}}, "r²SCAN+rVV10_structure_of_the_wurtzite_phase": {"cell_A": [[9.98, 0.0, 0.0], [0.0, 11.524, 0.0], [0.0, 0.0, 9.711]], "fractional_positions": {"Al": "0.9987 0.0106 0.0036; 0.1656 0.2432 0.0029; 0.9974 0.1605 0.2545; 0.9936 0.0073 0.5056; 0.1519 0.2540 0.5032; 0.9945 0.1705 0.7542; 0.1630 0.4127 0.7565; 0.9924 0.6716 0.2596; 0.1565 0.9247 0.2567; 0.9906 0.4952 0.5109; 0.9952 0.6691 0.7454; 0.1589 0.9219 0.7519; 0.3326 0.1684 0.2633; 0.5071 0.4070 0.2630; 0.5111 0.2469 0.5026; 0.3406 0.4953 0.0095; 0.5025 0.7466 0.0001; 0.5107 0.9194 0.2594; 0.5145 0.7501 0.5065; 0.5056 0.9112 0.7479; 0.8333 0.2456 0.0028; 0.6702 0.1604 0.2587; 0.6741 0.9981 0.5072; 0.8328 0.2490 0.5050; 0.6752 0.1648 0.7499; 0.8302 0.4126 0.7543; 0.6590 0.4965 0.0008; 0.8370 0.9208 0.2593; 0.6778 0.5018 0.5061; 0.8289 0.7509 0.5082; 0.6728 0.6671 0.7557; 0.8398 0.9224 0.7482", "Sc": "0.1591 0.4112 0.2354; 0.9962 0.4990 0.9814; 0.1613 0.7557 0.9973; 0.1574 0.7548 0.4904; 0.3339 0.9990 0.9995; 0.5012 0.2527 0.9966; 0.3363 0.9970 0.4857; 0.3283 0.1658 0.7316; 0.5048 0.4183 0.7344; 0.3384 0.6721 0.2410; 0.3295 0.4941 0.4834; 0.3336 0.6677 0.7423; 0.6704 0.9997 0.9920; 0.8309 0.4122 0.2432; 0.8342 0.7574 0.9900; 0.6705 0.6676 0.2423", "N": "0.9965 0.0025 0.2002; 0.1647 0.2304 0.1998; 0.9936 0.1675 0.4499; 0.1431 0.4120 0.4492; 0.9994 0.0082 0.6991; 0.1461 0.2568 0.6978; 0.9989 0.1724 0.9498; 0.1804 0.4077 0.9615; 0.9940 0.5173 0.1942; 0.1532 0.7601 0.2221; 0.9811 0.6570 0.4586; 0.1482 0.9300 0.4494; 0.9972 0.4982 0.7149; 0.1529 0.7588 0.7104; 0.9986 0.6687 0.9373; 0.1530 0.9299 0.9482; 0.3369 0.0008 0.2281; 0.5021 0.2435 0.2175; 0.3306 0.1834 0.4646; 0.5200 0.4103 0.4630; 0.3340 0.9835 0.7051; 0.5160 0.2407 0.6995; 0.3243 0.1703 0.9463; 0.4981 0.4262 0.9483; 0.3468 0.4882 0.2161; 0.5054 0.7668 0.1943; 0.3472 0.6763 0.4629; 0.5217 0.9098 0.4542; 0.3167 0.4924 0.6970; 0.5183 0.7508 0.7009; 0.3405 0.6588 0.9713; 0.5013 0.9017 0.9415; 0.6709 0.0001 0.2097; 0.8336 0.2335 0.1984; 0.6718 0.1618 0.4550; 0.8324 0.4125 0.4600; 0.6711 0.9996 0.7056; 0.8333 0.2500 0.7002; 0.6776 0.1714 0.9433; 0.8162 0.4069 0.9537; 0.6531 0.4906 0.1964; 0.8446 0.7630 0.2053; 0.6716 0.6648 0.4573; 0.8362 0.9172 0.4577; 0.6849 0.5091 0.7006; 0.8327 0.7551 0.7079; 0.6589 0.6584 0.9553; 0.8494 0.9296 0.9407"}}, "run_times": ["one phase's search with PET-MAD, and its r²SCAN+rVV10 relaxations in our DFT code (96 atoms): 167 s on 4 vCPUs (AMD EPYC).", "one phase's search with PET-MAD, and its r²SCAN+rVV10 relaxations in our DFT code (96 atoms): 138 s on 8 vCPUs (AMD EPYC).", "one phase's r²SCAN+rVV10 relaxations in our DFT code as a clamped film, with starts and steps from PET-MAD (96 atoms): 200 s on 4 vCPUs (AMD EPYC).", "one route's r²SCAN+rVV10 relaxations and elastic bands in our DFT code, with starts and steps from PET-MAD (96 atoms): 655 s on 8 vCPUs (AMD EPYC).", "r²SCAN+rVV10 single points in our DFT code, with a search for lower electronic states and Bader charges (96 atoms): 246 s on 16 vCPUs (AMD EPYC).", "the phases, bands and saddle relaxed again in r²SCAN, in our DFT code, with steps from PET-MAD (96 atoms): 350 s on 8 vCPUs (AMD EPYC).", "r²SCAN single points in our DFT code, with a search for lower electronic states (96 atoms): 103 s on 16 vCPUs (AMD EPYC).", "the phases, bands and saddle relaxed again in PBEsol, in our DFT code, with steps from PET-MAD (96 atoms): 435 s on 8 vCPUs (AMD EPYC).", "PBEsol single points in our DFT code, with a search for lower electronic states (96 atoms): 38 s on 16 vCPUs (AMD EPYC).", "the phases, bands and saddle relaxed again in LDA, in our DFT code, with steps from PET-MAD (96 atoms): 508 s on 8 vCPUs (AMD EPYC).", "LDA single points in our DFT code, with a search for lower electronic states (96 atoms): 28 s on 16 vCPUs (AMD EPYC).", "HSE06 single points in our DFT code, with a search for lower electronic states (96 atoms): 22 s on one H200."]}